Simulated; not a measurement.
{"formula": "BaCaMgAs2", "space_group": "Cmc2_1", "property": "band gap under pressure", "method": {"name": "r²SCAN+rVV10, from cells of slightly less and more volume with the shape and atoms relaxed, at 0 K", "program": "dft", "known_error": "In our tests of r²SCAN on nine mostly stiff crystals without moments, the gap's dE/d ln V was on average 1.0 eV from the measured one and its dE/dP 7 meV per GPa, though a soft crystal's error per GPa can be many times that."}, "caution": "The crystal's structure or ground state is in some doubt; see the notes after the results.", "values": {"gap_slope_with_pressure_meV_per_GPa": -57.0, "gap_slope_with_log_volume_eV": 2.51, "least_direct_gap_slope_with_log_volume_eV": 2.39, "hydrostatic_bulk_modulus_GPa": 44.0}, "structure": {"cell": {"a": 4.451, "b": 17.702, "c": 7.095}, "sites": [["Ba", "4a", 0, 0.1983, 0], ["Ca", "4a", 0, 0.0257, 0.2939], ["Mg", "4a", 0, 0.4071, 0.127], ["As", "4a", 0, 0.1631, 0.5312], ["As", "4a", 0, 0.4455, 0.5034]], "relaxed_in": "r²SCAN+rVV10", "starting_structure": "a calculated one from the Open Quantum Materials Database"}, "ground_state": {"method": "r²SCAN+rVV10", "program": "dft", "energy_above_hull_meV_per_atom": 0, "band_gap_eV": 0.97, "magnetic_order": "none"}, "notes_on_the_results": {"notes": ["With 2% less and more volume (steps of 0.02 in ln V), and the shape and atoms relaxed, the pressure changes by +0.92 and −0.84 GPa, which is a bulk modulus of 44.0 GPa. Each 1% of volume changes a by 0.22%, b by 0.26% and c by 0.52%.", "The r²SCAN+rVV10 gap changes by −52 meV when squeezed and by +48 meV when stretched, so dE/d ln V is 2.51 eV and dE/dP is −57.0 meV per GPa.", "The least direct gap changes by −51 meV when squeezed and by +45 meV when stretched, so its dE/d ln V is 2.39 eV and its dE/dP is −54.4 meV per GPa.", "The remaining notes are on the crystal's structure and ground state.", "At its size, the gap in r²SCAN+rVV10 is typically 20 to 40% too narrow, by our tests, and can be under half the real one."]}, "run_times": {"this_property": ["r²SCAN+rVV10 relaxation in a fixed cell, 8 runs (10 atoms, 160 k-points): from 9 s (1 step) to 54 s (4 steps) on 16 vCPUs, summing to 3.2 min.", "r²SCAN+rVV10 single point with band energies, 2 runs (10 atoms, 120 k-points, bands at 33 k-points): 10 to 11 s each on 16 vCPUs (AMD EPYC).", "r²SCAN+rVV10 single point with band energies (10 atoms, 36 k-points, bands at 33 k-points): 26 s on 4 vCPUs (AMD EPYC).", "Together these used 58 vCPU-minutes."]}}